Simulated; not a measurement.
{"series": "added HBr (1/8 for each (1×1) cell), on bare (100) faces of the class: group IV", "what_changes": "the material, and with it the slab's cell and thickness", "about": "These values are gathered from the members' own records, and the series may have further members that aren't given here. A pair of members is compared in the methods that have both. The methods disagree on it if two put it in opposite orders, each by more than any stated margin, and it's otherwise too close to tell if one is within that margin. Signs are counted likewise. A percentage is null where the mean size is within the margin. Agreement between methods doesn't show that they're right.", "quantities": [{"quantity": "the mean energy of HBr(g) → HBr(surface, split or whole), in eV", "methods_and_checks": ["r²SCAN+rVV10, on the lowest structures that a search on learned potentials and DFT's relaxations found. A mean or a change counts from the starting surface. RPBE, rev-vdW-DF2 and HSE06 are single points on the r²SCAN+rVV10 structures and lattice, and of those only rev-vdW-DF2 has dispersion. The cell keeps the untreated lattice, so a modified layer can be strained. Energies have no zero-point, thermal or spin–orbit terms, and none is a barrier. Against measurements, r²SCAN+rVV10 overbound atoms on metals by a mean 12% of their bonds (28% for halogens), where RPBE erred by 5%, and its shifts of levels were off by 38%. Both missed our marks. No binding energy was checked on a semiconductor."], "members": [{"member": "bare Ge(100), with buckled dimers (p(2×2)), at 0.8 per nm²", "note": "The added atoms lie on the surface, and break none of its back bonds. Still whole: 0 of the 1 HBr.", "r²SCAN+rVV10": -2.14, "RPBE": -1.44, "rev-vdW-DF2": -1.77, "HSE06": -1.92}, {"member": "bare Si(100), with buckled dimers (p(2×2)), at 0.8 per nm²", "note": "The added atoms lie on the surface, and break none of its back bonds. Still whole: 0 of the 1 HBr.", "r²SCAN+rVV10": -3.0, "RPBE": -2.37, "rev-vdW-DF2": -2.73, "HSE06": -2.82}], "agreement": {"margin": 0.03, "all methods": {"on_each_member's_sign": {"agree": 2, "disagree": 0}, "on_each_pair's_order": {"agree": 1, "disagree": 0}}, "RPBE against r²SCAN+rVV10": {"on_each_member's_sign": {"agree": 2, "disagree": 0}, "on_each_pair's_order": {"agree": 1, "disagree": 0}, "mean_difference": 0.665, "mean_absolute_difference_as_percent_of_the_mean_size": 25.9, "mean_absolute_difference_in_changes_between_members_as_percent_of_their_mean_size": 8.1}, "rev-vdW-DF2 against r²SCAN+rVV10": {"on_each_member's_sign": {"agree": 2, "disagree": 0}, "on_each_pair's_order": {"agree": 1, "disagree": 0}, "mean_difference": 0.32, "mean_absolute_difference_as_percent_of_the_mean_size": 12.5, "mean_absolute_difference_in_changes_between_members_as_percent_of_their_mean_size": 11.6}, "HSE06 against r²SCAN+rVV10": {"on_each_member's_sign": {"agree": 2, "disagree": 0}, "on_each_pair's_order": {"agree": 1, "disagree": 0}, "mean_difference": 0.2, "mean_absolute_difference_as_percent_of_the_mean_size": 7.8, "mean_absolute_difference_in_changes_between_members_as_percent_of_their_mean_size": 4.7}}}, {"quantity": "the rise of the vacuum level over the slab's inside, in eV", "methods_and_checks": ["r²SCAN+rVV10, on the lowest structures that a search on learned potentials and DFT's relaxations found. A mean or a change counts from the starting surface. RPBE, rev-vdW-DF2 and HSE06 are single points on the r²SCAN+rVV10 structures and lattice, and of those only rev-vdW-DF2 has dispersion. The cell keeps the untreated lattice, so a modified layer can be strained. Energies have no zero-point, thermal or spin–orbit terms, and none is a barrier. Against measurements, r²SCAN+rVV10 overbound atoms on metals by a mean 12% of their bonds (28% for halogens), where RPBE erred by 5%, and its shifts of levels were off by 38%. Both missed our marks. No binding energy was checked on a semiconductor."], "members": [{"member": "bare Ge(100), with buckled dimers (p(2×2)), at 0.8 per nm²", "r²SCAN+rVV10": 0.24, "RPBE": 0.26, "rev-vdW-DF2": 0.26, "HSE06": 0.27}, {"member": "bare Si(100), with buckled dimers (p(2×2)), at 0.8 per nm²", "r²SCAN+rVV10": 0.06, "RPBE": 0.07, "rev-vdW-DF2": 0.08, "HSE06": 0.08}], "agreement": {"margin": 0.03, "all methods": {"on_each_member's_sign": {"agree": 2, "disagree": 0}, "on_each_pair's_order": {"agree": 1, "disagree": 0}}, "RPBE against r²SCAN+rVV10": {"on_each_member's_sign": {"agree": 2, "disagree": 0}, "on_each_pair's_order": {"agree": 1, "disagree": 0}, "mean_difference": 0.015, "mean_absolute_difference_as_percent_of_the_mean_size": 10.0, "mean_absolute_difference_in_changes_between_members_as_percent_of_their_mean_size": 5.6}, "rev-vdW-DF2 against r²SCAN+rVV10": {"on_each_member's_sign": {"agree": 2, "disagree": 0}, "on_each_pair's_order": {"agree": 1, "disagree": 0}, "mean_difference": 0.02, "mean_absolute_difference_as_percent_of_the_mean_size": 13.3, "mean_absolute_difference_in_changes_between_members_as_percent_of_their_mean_size": 0.0}, "HSE06 against r²SCAN+rVV10": {"on_each_member's_sign": {"agree": 2, "disagree": 0}, "on_each_pair's_order": {"agree": 1, "disagree": 0}, "mean_difference": 0.025, "mean_absolute_difference_as_percent_of_the_mean_size": 16.7, "mean_absolute_difference_in_changes_between_members_as_percent_of_their_mean_size": 5.6}}}]}